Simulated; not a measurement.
{"formula": "TaNiB2", "space_group": "Pnma", "property": "surface energy and work function", "of": {"face": "(0 0 1)", "termination": "B, with Ta at 0.29 Å beneath it as cut"}, "method": {"name": "r²SCAN on a slab", "program": "dft", "known_error": "In our r²SCAN tests, work functions were 0.2 eV too low on average and up to 0.7 (37 faces of 16 crystals), and five elements' mean surface energies within 21% of measurement; compounds' are untested."}, "notes": ["The slab has no spin, so any moment that Ni would take up at the face is left out.", "The surface stress is rough: in our test on one face of a metal, it went from 0.8 to 1.9 N/m with the mesh and the thickness.", "The cut breaks 32.2 Ta–B (2.46 to 2.53 Å), 21.5 Ta–Ni (2.69 Å) and 10.7 Ni–B (2.03 Å) bonds per nm², for the two new faces together.", "The slab is bare and stoichiometric. A learned potential (PET-OMat) chose its cut and starting positions, from which r²SCAN relaxed it. A reconstruction may have been missed, and no other thickness was tried.", "The values leave out spin–orbit coupling."], "values": {"surface_energy_J_per_m2": 2.95, "work_function_eV": 4.86, "tensile_surface_stress_averaged_over_directions_N_per_m": 3.7, "outer_atoms_move_out_from_slab_middle_A": {"B": -0.04}}, "structure": {"cell": {"a": 5.992, "b": 3.108, "c": 8.132}, "sites": [["Ta", "4c", 0.133, 0.25, 0.1327], ["Ni", "4c", 0.0005, 0.25, 0.6159], ["B", "4c", 0.1715, 0.25, 0.8318], ["B", "4c", 0.241, 0.25, 0.4243]], "relaxed_in": "r²SCAN", "starting_structure": "a measured one from the Crystallography Open Database", "slab": {"atoms": 32, "thickness_A": 16.3, "surface_cell": {"a": 3.11, "b": 5.99, "gamma": 90.0}}}, "ground_state": {"method": "r²SCAN", "program": "dft", "energy_above_hull_meV_per_atom": 0, "magnetic_order": "none"}, "run_times": {"this_property": ["The learned potential PET-OMat, first guess at the structure, which DFT may not use (16 atoms): 9 s on 4 vCPUs (Intel Xeon).", "The learned potential PET-OMat, screening and relaxations of candidate slabs, 4 runs (at most 112 atoms): from 43 s (1 face) to 2.9 min (13 faces) on 16 vCPUs (AMD EPYC), summing to 5.7 min.", "r²SCAN relaxation in a fixed cell (32 atoms, 84 k-points, cell with vacuum, 5 steps): 30 s on 16 vCPUs (AMD EPYC).", "r²SCAN single point, 5 runs: from 96 s (16 atoms, 1,440 k-points) to 2.8 min (32 atoms, 792 k-points) on 4 vCPUs, summing to 10 min.", "r²SCAN single point, 3 runs: from 17 s (16 atoms, 1,386 k-points) to 64 s (64 atoms, 72 k-points, cell with vacuum) on 16 vCPUs (AMD EPYC), summing to 2.2 min.", "r²SCAN relaxation in a fixed cell, 3 runs (cell with vacuum): from 40 s (64 atoms, 36 k-points, 7 steps) to 57 s (48 atoms, 48 k-points, 5 steps) on 16 vCPUs, summing to 2.5 min.", "Together these used 3.6 vCPU-hours.", "These runs were for 4 cuts of its faces together."]}}